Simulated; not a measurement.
{"material": "amorphous B₂Si₂O₇ on monolayer MoTe₂", "family": "amorphous insulators on monolayer channels", "design": {"channel": "MoTe2", "host": "Si", "guest": "B", "share": 0.5, "nitrogen": 0}, "what": "one periodic stack of amorphous B₂Si₂O₇ and monolayer MoTe₂, with two interfaces", "formula": "Mo12B30H8O109Si30Te24", "method": "A stack is periodic, with one perfect trigonal prismatic sheet of 12 formula units between the two faces of a film of the insulator. The film was melted and quenched alone by the learned potential PET-MAD, with every mass set to 25 u, and four hydrogens on each face, which extra anions balance (two H₂O in an oxide). Restraints kept it within 21 Å, the anions apart, and each hydrogen on an anion near its face. That potential, with D3's dispersion, laid the sheet on the film and set the stack's height. Then r²SCAN+rVV10 relaxed its atoms for up to about eight steps at Γ, and r²SCAN at one other k-point lined up the sheet and the film's middle by the potentials at their atoms. The insulator's edges are medians over 6 cells of the glass alone, which PET-MAD quenched and r²SCAN relaxed. They are from PBE0 with 1/ε∞ of exact exchange, in one snapshot of PET-MAD's zero-point and 300 K vibrations. The sheet is cut from the 2H crystal, as r²SCAN+rVV10 relaxes that. Its edges are the free sheet's in HSE06, each moved as spin–orbit coupling moves r²SCAN's. The code is our DFT code, but for the crystal, the spin–orbit shifts and the glass's ε∞, which are VASP's.", "check_against_measurements": {"summary": "This method failed its check, against 20 barriers for holes by photoemission on MoS₂ and WS₂ of one or more layers. A change of insulator was 1.31 eV off (root mean square), where 0.5 was allowed and predicting no change gives 1.28. The values were 1.0 eV off, and the worst, one each of TiO₂ and ZnO, 2.5 eV. Three changes of channel on silica were 0.95 eV off, against 0.57. Six conduction edges by internal photoemission were from 0.4 eV too low to 1.4 eV too high. These figures are from before hydrogen was tethered to the anions in the melt. The channel's gap, which the barrier for electrons subtracts, is unchecked, as are the density, the permittivity and the bonds.", "properties": {}}, "caveats": ["The barriers rest on the dipoles of the film's faces, which the potential and the assumed amount of hydrogen set, and the standard errors leave that out. The potential feels no long-range field, and nothing keeps a film unpolarised. So a stack's barriers are for the film's middle, between faces whose own can differ by 2 eV. An insulator that is grown on a sheet may meet it quite differently, and its screening of the sheet's gap isn't included.", "A stack has a gap if r²SCAN gives it over 0.3 eV at its one k-point. The others are averaged in, and the mean is unsound if they are the majority.", "By our own rule, a cell is partly crystallised if its cations' strongest Bragg peak is over half a perfect crystal's. Glassy ones have 0.15 to 0.4 of it, and some lie between.", "The hybrid's gaps of these glasses can miss those of real films by about 2 eV either way. Silica's is 9.9 eV against a measured 8.9 (Afanas'ev and Stesmans, 2000).", "The quick quench leaves defects in some films, such as molecules of water, or silicon with under four anions."], "against_photoemission": "This very pair wasn't compared. In the check's SiO₂ on multilayer MoTe₂, the insulator's conduction edge over the channel's valence edge is 0.28 eV below one group's measured value. This design may miss by another amount.", "this_stack": {"electron_barrier_ev": 2.743, "hole_barrier_ev": 6.308, "r2scan_gap_at_one_k_point_ev": 1.527}, "mean_of_all_stacks": {"electron_barrier_ev": 2.542, "hole_barrier_ev": 6.511, "percent_with_a_gap": 100.0}, "partly_crystallised": false, "strongest_bragg_peak_of_the_cations": 0.145, "closest_pair_across_without_hydrogen": {"atoms": "Te–B", "angstrom": 3.25}, "hydrogens_on_no_anion": 0, "oxygens_with_two_or_more_hydrogens": 0, "silicons_with_under_four_anions": 0, "quench_ps": 13.8, "structure_from_learned_potential": {"lattice_angstrom": [[12.271, 0.0, 0.0], [-6.135, 10.627, 0.0], [0.0, 0.0, 28.166]], "sites_fractional": [["Mo", 0.1557, 0.6618, 0.0681], ["Te", 0.8207, 0.3264, 0.0047], ["Te", 0.8224, 0.3279, 0.1324], ["Mo", 0.3222, 0.9933, 0.07], ["Te", 0.9883, 0.6611, 0.0044], ["Te", 0.9887, 0.6595, 0.1326], ["Mo", 0.1543, 0.1603, 0.0695], ["Te", 0.823, 0.8276, 0.0043], ["Te", 0.8206, 0.8265, 0.1324], ["Mo", 0.3225, 0.4945, 0.0675], ["Te", 0.9885, 0.1599, 0.0052], ["Te", 0.9875, 0.1613, 0.1327], ["Mo", 0.4882, 0.8274, 0.0681], ["Te", 0.1551, 0.4947, 0.0041], ["Te", 0.1549, 0.4934, 0.1301], ["Mo", 0.4887, 0.3272, 0.0687], ["Te", 0.1542, 0.9918, 0.0067], ["Te", 0.1544, 0.9933, 0.1332], ["Mo", 0.6556, 0.6612, 0.0679], ["Te", 0.3204, 0.3252, 0.005], ["Te", 0.3226, 0.3288, 0.1322], ["Mo", 0.8215, 0.9933, 0.0687], ["Te", 0.4893, 0.6613, 0.0037], ["Te", 0.4884, 0.6607, 0.1313], ["Mo", 0.6552, 0.1601, 0.0691], ["Te", 0.3219, 0.8288, 0.0048], ["Te", 0.322, 0.8255, 0.1331], ["Mo", 0.8224, 0.4943, 0.0684], ["Te", 0.4878, 0.1586, 0.0056], ["Te", 0.4895, 0.1617, 0.1332], ["Mo", 0.9872, 0.826, 0.0693], ["Te", 0.6552, 0.4934, 0.0045], ["Te", 0.6558, 0.4947, 0.1321], ["Mo", 0.9876, 0.3269, 0.0679], ["Te", 0.6557, 0.9942, 0.0046], ["Te", 0.6542, 0.9924, 0.1327], ["Si", 0.7612, 0.0492, 0.575], ["O", 0.0118, 0.739, 0.4837], ["B", 0.4507, 0.0997, 0.8081], ["O", 0.7874, 0.028, 0.6929], ["O", 0.8529, 0.4445, 0.4395], ["O", 0.567, 0.5543, 0.3087], ["O", 0.9702, 0.7919, 0.8867], ["O", 0.7679, 0.7437, 0.4408], ["O", 0.6774, 0.9334, 0.4134], ["O", 0.4934, 0.7948, 0.2485], ["O", 0.4188, 0.3691, 0.6371], ["O", 0.8842, 0.0903, 0.609], ["O", 0.8242, 0.0931, 0.8582], ["O", 0.0193, 0.7644, 0.8057], ["B", 0.0648, 0.9348, 0.7183], ["B", 0.7059, 0.2307, 0.5615], ["O", 0.1755, 0.6548, 0.3259], ["Si", 0.2514, 0.0298, 0.6491], ["O", 0.8095, 0.831, 0.5279], ["O", 0.1878, 0.2792, 0.7598], ["O", 0.1806, 0.3707, 0.8453], ["O", 0.0768, 0.4412, 0.2445], ["O", 0.0327, 0.1484, 0.6888], ["Si", 0.1491, 0.3736, 0.5677], ["B", 0.9339, 0.7619, 0.7736], ["B", 0.5139, 0.1899, 0.2867], ["B", 0.2045, 0.7328, 0.2875], ["O", 0.6071, 0.7943, 0.4797], ["Si", 0.2057, 0.6813, 0.8576], ["O", 0.8095, 0.8197, 0.6121], ["O", 0.4368, 0.2879, 0.5517], ["O", 0.3122, 0.7333, 0.8137], ["B", 0.9578, 0.376, 0.2625], ["B", 0.1841, 0.8123, 0.6056], ["O", 0.9731, 0.8191, 0.5675], ["Si", 0.3404, 0.2776, 0.5932], ["Si", 0.8971, 0.1304, 0.2976], ["O", 0.5535, 0.3229, 0.6996], ["Si", 0.9685, 0.5892, 0.618], ["B", 0.6276, 0.5986, 0.5628], ["O", 0.4485, 0.1764, 0.7736], ["Si", 0.7399, 0.4265, 0.4044], ["B", 0.7336, 0.5637, 0.6308], ["Si", 0.9762, 0.4283, 0.4409], ["O", 0.5763, 0.6579, 0.5887], ["Si", 0.0677, 0.1458, 0.7442], ["Si", 0.1095, 0.086, 0.3256], ["O", 0.9973, 0.0488, 0.8981], ["O", 0.8321, 0.8998, 0.3569], ["B", 0.7167, 0.7205, 0.7662], ["O", 0.3039, 0.6671, 0.485], ["O", 0.9558, 0.5971, 0.5606], ["O", 0.8497, 0.5878, 0.6435], ["O", 0.1655, 0.9355, 0.4326], ["O", 0.9096, 0.2515, 0.2718], ["Si", 0.3558, 0.1969, 0.8691], ["O", 0.4616, 0.8165, 0.4327], ["O", 0.0308, 0.1586, 0.3196], ["O", 0.5844, 0.9141, 0.7416], ["Si", 0.1594, 0.6189, 0.3812], ["O", 0.5252, 0.2233, 0.4907], ["O", 0.1732, 0.8048, 0.5567], ["O", 0.2155, 0.5105, 0.542], ["O", 0.2298, 0.1469, 0.2891], ["O", 0.247, 0.3226, 0.5717], ["O", 0.2982, 0.9894, 0.3544], ["B", 0.5524, 0.824, 0.2861], ["Si", 0.867, 0.1641, 0.8071], ["O", 0.8091, 0.2934, 0.5321], ["Si", 0.9069, 0.1344, 0.6642], ["B", 0.5257, 0.2597, 0.5365], ["O", 0.2735, 0.8602, 0.2877], ["O", 0.047, 0.4742, 0.3896], ["O", 0.3585, 0.0985, 0.6887], ["O", 0.8236, 0.7353, 0.3105], ["O", 0.6258, 0.6024, 0.514], ["O", 0.8114, 0.085, 0.5202], ["B", 0.9954, 0.3726, 0.6406], ["Si", 0.7547, 0.3965, 0.2945], ["O", 0.7439, 0.139, 0.7784], ["O", 0.8399, 0.0114, 0.2606], ["O", 0.1314, 0.7158, 0.4096], ["Si", 0.7067, 0.6224, 0.2826], ["O", 0.3865, 0.4915, 0.7964], ["O", 0.3316, 0.7152, 0.8919], ["Si", 0.7286, 0.943, 0.3608], ["O", 0.2876, 0.5741, 0.2315], ["O", 0.6498, 0.5482, 0.6658], ["O", 0.7902, 0.0831, 0.3389], ["Si", 0.4858, 0.1799, 0.7176], ["O", 0.7319, 0.5067, 0.2748], ["O", 0.4635, 0.2961, 0.9047], ["O", 0.2598, 0.133, 0.6113], ["B", 0.037, 0.7697, 0.8536], ["Si", 0.6837, 0.8907, 0.7117], ["O", 0.5996, 0.3107, 0.4152], ["O", 0.1145, 0.9583, 0.674], ["B", 0.3511, 0.706, 0.4408], ["O", 0.9497, 0.1172, 0.7781], ["Si", 0.5181, 0.4256, 0.68], ["B", 0.3432, 0.2566, 0.2923], ["O", 0.954, 0.3155, 0.8151], ["Si", 0.0632, 0.7873, 0.431], ["O", 0.101, 0.3799, 0.6207], ["B", 0.339, 0.9714, 0.3119], ["O", 0.5934, 0.6338, 0.7745], ["O", 0.7058, 0.7854, 0.8801], ["O", 0.097, 0.0315, 0.7506], ["Si", 0.0275, 0.7396, 0.5397], ["O", 0.523, 0.794, 0.8428], ["O", 0.6196, 0.7958, 0.6673], ["B", 0.1076, 0.0752, 0.8985], ["O", 0.886, 0.4297, 0.2688], ["O", 0.0276, 0.2828, 0.5361], ["B", 0.8902, 0.8566, 0.3267], ["Si", 0.8947, 0.2361, 0.51], ["O", 0.965, 0.463, 0.634], ["B", 0.4814, 0.5313, 0.7634], ["O", 0.577, 0.12, 0.7155], ["B", 0.397, 0.7509, 0.8491], ["O", 0.2904, 0.6368, 0.4012], ["Si", 0.2602, 0.0498, 0.3982], ["O", 0.4499, 0.062, 0.2916], ["O", 0.8081, 0.699, 0.7841], ["O", 0.6929, 0.1305, 0.5878], ["O", 0.7742, 0.4049, 0.3512], ["Si", 0.0597, 0.3876, 0.8555], ["O", 0.1028, 0.5352, 0.8555], ["O", 0.9151, 0.2705, 0.6673], ["O", 0.5042, 0.0265, 0.8017], ["O", 0.6155, 0.2646, 0.5668], ["B", 0.4598, 0.478, 0.2835], ["O", 0.9249, 0.2814, 0.4549], ["O", 0.1759, 0.1077, 0.3772], ["B", 0.8134, 0.6799, 0.4162], ["O", 0.1015, 0.7129, 0.6337], ["O", 0.6423, 0.2543, 0.2814], ["O", 0.4567, 0.5072, 0.2365], ["O", 0.0144, 0.9356, 0.3143], ["O", 0.7496, 0.8332, 0.7455], ["O", 0.2249, 0.106, 0.8996], ["O", 0.0001, 0.3301, 0.9073], ["O", 0.9772, 0.815, 0.7303], ["O", 0.6976, 0.5534, 0.5836], ["B", 0.5822, 0.8486, 0.4425], ["Si", 0.7017, 0.7421, 0.4901], ["B", 0.1981, 0.5618, 0.5018], ["B", 0.5019, 0.2309, 0.444], ["Si", 0.2672, 0.3527, 0.8064], ["O", 0.6589, 0.9034, 0.5832], ["B", 0.1729, 0.562, 0.2407], ["B", 0.6156, 0.7886, 0.8631], ["O", 0.6986, 0.6841, 0.2326], ["O", 0.3545, 0.3719, 0.3012], ["O", 0.9362, 0.7449, 0.4002], ["O", 0.1655, 0.6707, 0.2447], ["O", 0.3191, 0.2675, 0.8304], ["B", 0.8654, 0.8239, 0.5692], ["O", 0.4553, 0.26, 0.2851], ["O", 0.3843, 0.155, 0.4248], ["O", 0.6065, 0.8481, 0.3269], ["O", 0.3982, 0.0991, 0.8512], ["Si", 0.6036, 0.0486, 0.7586], ["O", 0.4562, 0.4659, 0.7222], ["O", 0.1372, 0.7591, 0.8706], ["O", 0.273, 0.9228, 0.6248], ["Si", 0.6638, 0.7936, 0.6135], ["O", 0.7351, 0.5558, 0.4072], ["O", 0.0818, 0.5148, 0.4805], ["H", 0.887, 0.0144, 0.2329], ["H", 0.6123, 0.6412, 0.2212], ["H", 0.373, 0.4906, 0.2275], ["H", 0.359, 0.6606, 0.2343], ["H", 0.8739, 0.0578, 0.8709], ["H", 0.8981, 0.7973, 0.8761], ["H", 0.4764, 0.3801, 0.9048], ["H", 0.9299, 0.245, 0.9048]]}, "structure_after_r2scan": {"lattice_angstrom": [[12.271, 0.0, 0.0], [-6.135, 10.627, 0.0], [0.0, 0.0, 28.166]], "sites_fractional": [["Mo", 0.1062, 0.6753, 0.0709], ["Te", 0.7718, 0.337, 0.0062], ["Te", 0.7716, 0.3379, 0.1354], ["Mo", 0.2725, 0.0027, 0.0719], ["Te", 0.9382, 0.6715, 0.0068], ["Te", 0.9376, 0.6706, 0.1352], ["Mo", 0.1059, 0.1723, 0.0715], ["Te", 0.7726, 0.8385, 0.0059], ["Te", 0.7711, 0.8377, 0.1352], ["Mo", 0.2728, 0.5038, 0.0701], ["Te", 0.9371, 0.17, 0.0085], ["Te", 0.9374, 0.1707, 0.1348], ["Mo", 0.4365, 0.8377, 0.0703], ["Te", 0.1046, 0.5067, 0.0075], ["Te", 0.1056, 0.5062, 0.1329], ["Mo", 0.4365, 0.3362, 0.0709], ["Te", 0.1045, 0.0032, 0.0089], ["Te", 0.104, 0.0035, 0.135], ["Mo", 0.6078, 0.673, 0.0701], ["Te", 0.2708, 0.3362, 0.0065], ["Te", 0.2723, 0.3389, 0.1351], ["Mo", 0.7707, 0.002, 0.071], ["Te", 0.4396, 0.6717, 0.0064], ["Te", 0.4404, 0.6718, 0.1329], ["Mo", 0.6067, 0.1724, 0.0712], ["Te", 0.2714, 0.8392, 0.0063], ["Te", 0.2726, 0.8374, 0.136], ["Mo", 0.7731, 0.5029, 0.0706], ["Te", 0.4379, 0.1686, 0.008], ["Te", 0.4393, 0.1715, 0.1353], ["Mo", 0.9353, 0.8361, 0.0712], ["Te", 0.6053, 0.5033, 0.0072], ["Te", 0.606, 0.504, 0.1337], ["Mo", 0.9362, 0.3377, 0.0709], ["Te", 0.605, 0.0045, 0.0071], ["Te", 0.6039, 0.0033, 0.1347], ["Si", 0.7624, 0.0384, 0.5696], ["O", 0.0424, 0.74, 0.487], ["B", 0.4672, 0.1125, 0.8066], ["O", 0.7824, 0.0274, 0.6885], ["O", 0.8605, 0.4265, 0.4309], ["O", 0.5849, 0.5403, 0.3155], ["O", 0.9712, 0.8119, 0.8779], ["O", 0.7904, 0.7341, 0.4428], ["O", 0.6804, 0.9085, 0.417], ["O", 0.4855, 0.7842, 0.2549], ["O", 0.4564, 0.3861, 0.6292], ["O", 0.883, 0.0872, 0.6052], ["O", 0.8042, 0.0628, 0.8499], ["O", 0.0209, 0.7616, 0.8005], ["B", 0.0695, 0.9376, 0.714], ["B", 0.7187, 0.2263, 0.5563], ["O", 0.2299, 0.6633, 0.3311], ["Si", 0.2695, 0.0443, 0.6518], ["O", 0.8214, 0.824, 0.5283], ["O", 0.1919, 0.2809, 0.7517], ["O", 0.1864, 0.3842, 0.8341], ["O", 0.084, 0.4251, 0.2537], ["O", 0.0283, 0.1442, 0.6845], ["Si", 0.1579, 0.3627, 0.5656], ["B", 0.9388, 0.7594, 0.7673], ["B", 0.5187, 0.1862, 0.2808], ["B", 0.2281, 0.7269, 0.291], ["O", 0.6105, 0.7621, 0.4804], ["Si", 0.1943, 0.6761, 0.8584], ["O", 0.8251, 0.824, 0.6123], ["O", 0.4529, 0.2876, 0.5459], ["O", 0.3038, 0.7276, 0.8153], ["B", 0.9629, 0.3713, 0.2687], ["B", 0.2133, 0.8314, 0.6104], ["O", 0.989, 0.8206, 0.5685], ["Si", 0.3655, 0.2861, 0.5894], ["Si", 0.9051, 0.1327, 0.3071], ["O", 0.5775, 0.3209, 0.6908], ["Si", 0.0054, 0.6026, 0.6233], ["B", 0.656, 0.5927, 0.5648], ["O", 0.489, 0.2043, 0.7737], ["Si", 0.752, 0.4196, 0.3958], ["B", 0.7669, 0.5712, 0.6344], ["Si", 0.9869, 0.4179, 0.4374], ["O", 0.5994, 0.6502, 0.5884], ["Si", 0.0679, 0.1468, 0.7398], ["Si", 0.1173, 0.0806, 0.3286], ["O", 0.0118, 0.0886, 0.898], ["O", 0.836, 0.8804, 0.3587], ["B", 0.7226, 0.7206, 0.7603], ["O", 0.2929, 0.6721, 0.492], ["O", 0.9941, 0.6084, 0.5658], ["O", 0.8829, 0.5965, 0.6479], ["O", 0.1863, 0.9291, 0.4324], ["O", 0.913, 0.2626, 0.2941], ["Si", 0.3479, 0.1927, 0.866], ["O", 0.47, 0.8134, 0.4448], ["O", 0.0377, 0.1526, 0.3276], ["O", 0.586, 0.908, 0.7403], ["Si", 0.1888, 0.6146, 0.3842], ["O", 0.5603, 0.2506, 0.4834], ["O", 0.1999, 0.827, 0.5617], ["O", 0.2127, 0.5015, 0.5427], ["O", 0.2332, 0.1426, 0.2906], ["O", 0.2678, 0.3274, 0.5693], ["O", 0.3157, 0.9886, 0.3534], ["B", 0.5527, 0.8114, 0.2901], ["Si", 0.863, 0.1573, 0.8054], ["O", 0.8314, 0.2889, 0.5317], ["Si", 0.9035, 0.132, 0.6602], ["B", 0.548, 0.269, 0.5304], ["O", 0.2844, 0.8541, 0.2881], ["O", 0.0709, 0.4704, 0.389], ["O", 0.3609, 0.1135, 0.6961], ["O", 0.8417, 0.7232, 0.3125], ["O", 0.6532, 0.5884, 0.516], ["O", 0.8197, 0.075, 0.5157], ["B", 0.0101, 0.3716, 0.6399], ["Si", 0.761, 0.3961, 0.285], ["O", 0.7456, 0.1387, 0.7736], ["O", 0.8532, 0.0305, 0.2642], ["O", 0.1541, 0.7091, 0.4112], ["Si", 0.7168, 0.6193, 0.2843], ["O", 0.3979, 0.4809, 0.7908], ["O", 0.3177, 0.7104, 0.8938], ["Si", 0.7341, 0.9247, 0.3643], ["O", 0.2893, 0.5573, 0.232], ["O", 0.6795, 0.5547, 0.668], ["O", 0.797, 0.0688, 0.348], ["Si", 0.5017, 0.187, 0.7169], ["O", 0.7394, 0.5075, 0.2653], ["O", 0.4518, 0.299, 0.8999], ["O", 0.2867, 0.1467, 0.612], ["B", 0.0343, 0.7744, 0.8488], ["Si", 0.6863, 0.889, 0.709], ["O", 0.61, 0.3013, 0.4035], ["O", 0.1259, 0.9678, 0.6704], ["B", 0.3575, 0.7035, 0.4505], ["O", 0.9544, 0.1247, 0.7744], ["Si", 0.5446, 0.4287, 0.6758], ["B", 0.3488, 0.2497, 0.2931], ["O", 0.9449, 0.3049, 0.8198], ["Si", 0.0862, 0.7806, 0.4328], ["O", 0.1031, 0.359, 0.6181], ["B", 0.352, 0.9679, 0.3101], ["O", 0.5978, 0.6357, 0.7653], ["O", 0.7137, 0.7855, 0.8602], ["O", 0.0936, 0.0305, 0.7468], ["Si", 0.0552, 0.749, 0.5432], ["O", 0.5126, 0.7895, 0.8469], ["O", 0.6256, 0.7923, 0.6645], ["B", 0.1094, 0.0833, 0.8985], ["O", 0.889, 0.4215, 0.2586], ["O", 0.0436, 0.2663, 0.5319], ["B", 0.9009, 0.8448, 0.3285], ["Si", 0.9103, 0.2263, 0.507], ["O", 0.0129, 0.4829, 0.6403], ["B", 0.4922, 0.5237, 0.7579], ["O", 0.5728, 0.1068, 0.7112], ["B", 0.3866, 0.7455, 0.8519], ["O", 0.3098, 0.6253, 0.4117], ["Si", 0.2763, 0.0449, 0.3977], ["O", 0.4591, 0.0592, 0.2885], ["O", 0.8119, 0.6938, 0.7759], ["O", 0.6875, 0.1152, 0.5788], ["O", 0.7885, 0.4122, 0.3416], ["Si", 0.0639, 0.3862, 0.8543], ["O", 0.0914, 0.5297, 0.8552], ["O", 0.9141, 0.27, 0.6625], ["O", 0.5064, 0.0273, 0.7989], ["O", 0.6354, 0.2697, 0.5608], ["B", 0.4731, 0.4699, 0.2917], ["O", 0.9386, 0.2718, 0.452], ["O", 0.1886, 0.1008, 0.3793], ["B", 0.8328, 0.6697, 0.4168], ["O", 0.1344, 0.7305, 0.6385], ["O", 0.6467, 0.2535, 0.2749], ["O", 0.4651, 0.5067, 0.2467], ["O", 0.0241, 0.9301, 0.3174], ["O", 0.759, 0.8374, 0.7418], ["O", 0.2191, 0.0922, 0.8957], ["O", 0.0365, 0.334, 0.9081], ["O", 0.9859, 0.8158, 0.7244], ["O", 0.7331, 0.5579, 0.5869], ["B", 0.5872, 0.8283, 0.4471], ["Si", 0.718, 0.7266, 0.4908], ["B", 0.1922, 0.5564, 0.5044], ["B", 0.521, 0.2344, 0.4375], ["Si", 0.2687, 0.3493, 0.7997], ["O", 0.665, 0.8919, 0.579], ["B", 0.1776, 0.5455, 0.2454], ["B", 0.6158, 0.7878, 0.855], ["O", 0.6994, 0.7004, 0.2429], ["O", 0.3684, 0.3631, 0.3099], ["O", 0.957, 0.7319, 0.4029], ["O", 0.1701, 0.6534, 0.2524], ["O", 0.2989, 0.2497, 0.8255], ["B", 0.8806, 0.8241, 0.5697], ["O", 0.4558, 0.2516, 0.2777], ["O", 0.3991, 0.15, 0.4254], ["O", 0.6135, 0.8348, 0.3297], ["O", 0.404, 0.1067, 0.8471], ["Si", 0.6042, 0.0435, 0.7561], ["O", 0.4718, 0.4528, 0.7181], ["O", 0.1261, 0.7556, 0.8691], ["O", 0.3019, 0.9415, 0.6305], ["Si", 0.6762, 0.7892, 0.6119], ["O", 0.7498, 0.5486, 0.4052], ["O", 0.0789, 0.5029, 0.4808], ["H", 0.8855, 0.0524, 0.2324], ["H", 0.6161, 0.655, 0.2288], ["H", 0.3798, 0.484, 0.2369], ["H", 0.3594, 0.6442, 0.2333], ["H", 0.8617, 0.0486, 0.8691], ["H", 0.8954, 0.8083, 0.8658], ["H", 0.4341, 0.3551, 0.9179], ["H", 0.0209, 0.2486, 0.912]]}, "definitions": "The barrier for holes is the channel's valence edge less the insulator's, and that for electrons is the insulator's conduction edge less the channel's. By our own rule, the glass's valence edge passes over one filled level for every 20 anions, which in oxides usually puts it 0.2 to 0.7 eV under the highest, and with nitrogen can put it further. Its conduction edge passes over up to as many empty levels that are spread over fewer than ten atoms.", "run_times": ["r²SCAN and HSE06 on the channel in our DFT code, 2 runs (3 to 12 atoms): 17 to 235 s each on 16 vCPUs (AMD EPYC, Intel Xeon).", "melt, quench and vibrations of the glass with PET-MAD, 6 runs (121 atoms): 1,122 to 1,188 s each on 4 vCPUs (Intel Xeon).", "r²SCAN relaxation of the glass in our DFT code, 6 runs (121 atoms): 136 to 361 s each on 16 vCPUs (AMD EPYC, Intel Xeon).", "levels of the glass in our DFT code, once with HSE06 and twice with dielectric-dependent PBE0, 6 runs (121 atoms): 180 to 384 s each on 16 vCPUs (AMD EPYC, Intel Xeon).", "melt and quench of the film with PET-MAD, 16 runs (177 atoms): 1,316 to 3,251 s each on 4 vCPUs (AMD EPYC, Intel Xeon).", "relaxation of the sheet on the film with PET-MAD and D3, 16 runs (213 atoms): 492 to 1,033 s each on 4 vCPUs (AMD EPYC, Intel Xeon).", "r²SCAN+rVV10 relaxation of the stack in our DFT code, 16 runs (213 atoms): 92 to 293 s each on 16 vCPUs (AMD EPYC, Intel Xeon)."]}